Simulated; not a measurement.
{"formula": "Ta2Nb4In3C3", "space_group": "C2/c", "property": "orbital make-up of the electronic states", "method": {"name": "r²SCAN, with Löwdin's projections of the states", "program": "our DFT code", "known_error": "In our tests on 61 crystals, our DFT code and VASP agreed within 0.05 eV on a centre and 1 point on a share nine times in ten, but another choice of orbitals often changes a share by 10 to 60% of itself, and typically moves a centre by 0.1 eV, or by 0.3 for an early metal's d and 0.7 for a metal's p."}, "notes": ["Our DFT code projects the states on free atoms' orbitals, made orthogonal by Löwdin's method, and our own script averages over energy, so counts and shares are approximate.", "A shell's centre is the mean energy of the middle 80% of its filled states, over all its element's atoms, and its marks are the means around their 10% and 90% points. Its count includes its share of the bonds, so a formally empty shell has one too.", "Energies are from the Fermi level, and states are counted down to −17 eV. A shell may have gaps between its marks, so its centre is a mean and needn't be a level. Weight in a distant band can pull a mark far out, and the centre too.", "Densities of states are of both spins, and are converged to about 5%, except beside narrow peaks and in dips. Those at the Fermi level are averaged over about 0.1 eV, so beside a steep edge they take in its tail.", "The rest of the states lies in shells that aren't named, such as most elements' outer s, or in no orbital, as between the atoms. Most metals' empty p shells aren't projected on, so their neighbours' counts and shares take in part of that weight.", "These states are calculated without spin–orbit coupling, which would split In 5p and Ta 5d."], "structure": {"cell": {"a": 9.512, "b": 5.493, "c": 14.782, "beta": 102.35}, "sites": [["Ta", "8f", 0.0572, 0.0844, 0.9181], ["Nb", "8f", 0.1111, 0.4188, 0.0834], ["Nb", "8f", 0.2213, 0.4156, 0.4167], ["In", "4e", 0, 0.5858, 0.25], ["In", "8f", 0.1655, 0.0828, 0.2494], ["C", "4c", 0.25, 0.25, 0], ["C", "8f", 0.0821, 0.2465, 0.5]], "relaxed_in": "r²SCAN", "starting_structure": "a calculated one from the Open Quantum Materials Database"}, "values": {"filled_shells": {"Ta 5d": {"electrons_per_atom": 3.9, "centre_eV": -3.39, "lower_mark_eV": null, "upper_mark_eV": -0.7}, "Nb 4d": {"electrons_per_atom": 4.1, "centre_eV": -3.2, "lower_mark_eV": -7.8, "upper_mark_eV": -0.6}, "In 5s": {"electrons_per_atom": 1.1, "centre_eV": -6.16, "lower_mark_eV": -9.0, "upper_mark_eV": -2.9}, "In 5p": {"electrons_per_atom": 2.2, "centre_eV": -3.48, "lower_mark_eV": -7.7, "upper_mark_eV": -1.4}, "C 2p": {"electrons_per_atom": 3.2, "centre_eV": -4.96, "lower_mark_eV": -6.4, "upper_mark_eV": -3.6}}, "states_at_the_fermi_level_per_eV_per_atom": 0.42, "mean_states_per_eV_per_atom_in_ranges_from_the_fermi_level": {"−1.5 to 0 eV": 0.36, "−0.3 to 0 eV": 0.46, "0 to 0.3 eV": 0.38, "0 to 1.5 eV": 0.56}, "shares_at_the_fermi_level_percent": {"Nb 4d": 61, "Ta 5d": 24, "In 5p": 8, "C 2p": 4, "the rest": 3}, "states_at_the_fermi_level_per_eV_per_atom_of_its_element": {"Ta 5d": 0.61, "Nb 4d": 0.76, "In 5s": 0.004, "In 5p": 0.13, "C 2p": 0.063}}, "ground_state": {"method": "r²SCAN", "program": "our DFT code", "energy_above_hull_meV_per_atom": 15, "magnetic_order": "none"}, "notes_on_the_results": {"notes": ["Part of Ta 5d lies far down, among the s bands, which pull its lower mark down to −8.2 eV, so that isn't given as a value.", "Within 1.5 eV of the Fermi level the density of states, per eV and atom and averaged over about 0.1 eV, is highest (0.72) at +1.05 eV. Within 1.5 eV of the Fermi level it is lowest (0.24) at −0.55 eV."]}, "run_times": {"this_property": ["Our DFT code, r²SCAN single point with density of states (24 atoms, 192 k-points, 980-point k-mesh for the density of states): 1.8 min on 16 vCPUs (AMD EPYC)."]}}